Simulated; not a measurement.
{"formula": "Cr3Am(BO3)4", "space_group": "C2", "property": "magnetic ordering temperature, exchange couplings and magnons", "method": {"name": "r²SCAN+U (U = 1 eV on Cr) fit to collinear orders' energies, with a classical Monte Carlo", "program": "The DFT code and UppASD 6.0.2", "known_error": "On oxides and fluorides with a U it was mostly too low, and came within a quarter of the measured ordering temperature for 7 of 9 in our first test but only 1 of 11 in a second, where it gave 0.1 to 2 times the measured one, and it was far too high for a ferromagnetic iodide."}, "notes": ["These values belong to the calculated collinear order, which may well not be the real one, and another order would have others.", "The couplings are from the energies of collinear orders, with the relaxed crystal held. 65 runs were made, in cells of up to 40 atoms. The k-meshes have 48 to 96 points.", "The Curie–Weiss temperature is much rougher than an ordering temperature, and can have the wrong sign where couplings compete.", "With a U the couplings and magnons may still be too strong. Classical spins order too low, which can hide that in the temperature.", "An element's sites are numbered as they come in the structure.", "The remaining notes are on the crystal's structure and ground state.", "Nearly all the compounds of Am from which the hull is built are copies of like elements' compounds, so a missing competing phase is likelier than usual.", "A partly filled 5f shell has several states in r²SCAN, and a calculation can end in one that is up to 0.1 eV per atom above the lowest, with another gap and another ranking of the magnetic orders. An order of the 5f electrons can distort a crystal far more here than it really does: in our tests it strained a cubic one by 3.5%. In our tests against measurement, r²SCAN bound trivalent americium too weakly, by about 0.8 eV for each Am atom, and tetravalent by 0.4. So it can make americium divalent where it really isn't.", "The ground state's moments on americium are the spins alone, without the orbital moments that spin–orbit coupling brings. In trivalent americium, the usual kind, the orbital moment cancels the spin, so americium may really have no moment.", "r²SCAN puts the filled 5f levels of americium too high and the empty ones too low, so the real gap may be much wider than r²SCAN's, as it was by 1.5 to 2 eV in our tests of three dioxides.", "The ground state's two gaps alone don't show whether spin–orbit coupling has inverted the bands.", "With spin–orbit coupling a gap in r²SCAN+U is usually too narrow, unless the bands are inverted, so it needn't be nearer the real one than the gap without.", "r²SCAN+U can choose the wrong magnetic order, or give one to a crystal that really has none."], "caution": "The crystal's structure or ground state is in some doubt; see the notes after the results.", "values": {"curie_temperature_K": null}, "structure": {"cell": {"a": 7.35, "b": 9.599, "c": 6.051, "beta": 112.33}, "sites": [["Cr", "2a", 0, 0, 0], ["Cr", "4c", 0.2242, 0.3312, 0.562], ["Am", "2a", 0, 0.5418, 0], ["B", "2b", 0, 0.055, 0.5], ["B", "2b", 0, 0.6115, 0.5], ["B", "4c", 0.2233, 0.274, 0.0614], ["O", "2b", 0, 0.1988, 0.5], ["O", "2b", 0, 0.4667, 0.5], ["O", "4c", 0.0715, 0.9824, 0.353], ["O", "4c", 0.0887, 0.6768, 0.3665], ["O", "4c", 0.1732, 0.346, 0.2242], ["O", "4c", 0.2073, 0.1339, 0.0274], ["O", "4c", 0.2123, 0.8534, 0.086]], "relaxed_in": "r²SCAN+U (U = 1 eV on Cr)", "starting_structure": "a guess, made by putting other elements into another crystal's structure, with its cell estimated from like compounds, by learned potentials and a fit to DFT's volumes"}, "ground_state": {"method": "r²SCAN+U", "program": "dft", "energy_above_hull_meV_per_atom": 14, "magnetic_order": "ferromagnetic", "kind_of_order_is_decided_in_this_method": false}, "notes_on_the_results": {"notes": ["Because of the f moments of Am, none of the figures below is given as a value.", "They are fitted to E = −Σ J e·e over pairs of unit vectors, so a positive J favours parallel spins. There are 36 couplings, out to 7.5 Å, which take in those of longer bonds. Of the couplings, 8 are too small to tell from none, and taken as none. The fit has no separate term for 3 bonds within that reach, the shortest at 7.23 Å, so their couplings are either missing or taken in by others. The fit misses the energies by 0.01 meV per spin, where those energies span 7.1 meV per spin. The spins are Cr2 3.0, Cr1 3.0 and Am 6.0 μB, by the orders' net moments. Spin–orbit coupling is left out, and the functional describes the f moments of Am badly, so what follows may be far from the truth.", "The chief couplings in meV, each with the first atom's number of such neighbours: Cr2–Cr2 −0.71 (1 at 3.09 Å), −0.36 (1 at 4.39 Å), +0.61 (2 at 4.89 Å), +0.03 (1 at 5.31 Å), +0.58 (2 at 6.05 Å), +0.57 (2 at 6.05 Å), +0.51 (2 at 6.05 Å), −0.07 (1 at 6.33 Å); Cr2–Cr1 +0.18 (1 at 3.11 Å), −0.30 (1 at 4.49 Å), +0.53 (1 at 4.81 Å), +0.59 (1 at 4.85 Å), +0.05 (1 at 5.36 Å); Cr1–Am −0.64 (2 at 3.70 Å), +0.04 (1 at 4.40 Å), +0.54 (1 at 5.20 Å); Cr2–Am +1.18 (1 at 3.76 Å), +1.86 (1 at 3.84 Å), +0.59 (1 at 4.14 Å), +0.06 (1 at 5.35 Å), +0.04 (1 at 5.67 Å), +0.03 (1 at 5.82 Å), +0.01 (1 at 7.32 Å); Cr1–Cr1 +0.60 (2 at 6.05 Å), +0.57 (4 at 6.05 Å); Am–Am +0.38 (4 at 6.05 Å), +0.35 (2 at 6.05 Å), +0.02 (2 at 7.35 Å).", "All of one atom's couplings add up to: Cr2 +8.23, Cr1 +4.92, Am +9.10 meV.", "In the model this order is stable against every small turn, so no spiral, canting or other order lies lower.", "In a classical Monte Carlo (UppASD) it orders at 24 K, against 32 K in mean field. The Curie–Weiss temperature is +28 K for these classical spins.", "Magnons, by UppASD's linear spin-wave theory without anisotropy: their band is 9.2 meV wide, and the stiffness D of ħω = Dq² is 15 meV Å², the geometric mean of three principal values that run from 6.8 to 26. That is an exchange stiffness A of 0.46 pJ/m.", "With the same couplings, quantum spins that all had one S would have mean-field and Curie–Weiss temperatures (S + 1)/S times as large as these classical ones. But the model's moments differ in size, and if the real spins do too, no such factor holds.", "The remaining notes are on the crystal's structure and ground state.", "The crystal's relaxation began in space group R32 with 20 atoms in the primitive cell, and didn't keep that symmetry.", "The magnetic order is undecided, since the lowest states are too close to rank with confidence."]}, "run_times": {"this_property": ["r²SCAN+U single point, 65 runs (spin-polarised): from 41 s (20 atoms, 96 k-points) to 5.2 min (40 atoms, 48 k-points) on 16 vCPUs, summing to 2.6 h.", "UppASD, classical Heisenberg Monte Carlo temperature scan with the model's ground state and spin waves (4 spins and 47 couplings per cell, supercells of some thousands of spins): 15 s on 16 vCPUs (Intel Xeon).", "Together these used 41 vCPU-hours."]}}